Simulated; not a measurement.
{"formula": "MgNi2Sn", "space_group": "Fm-3m", "property": "phonon-limited electrical resistivity", "method": {"name": "Harmonic phonons and their coupling to the electrons by linear response in PBEsol, with spin–orbit coupling, and then the Boltzmann equation, whose result our own script scales to the converged plasma energy", "program": "dft", "known_error": "In our tests on 16 heavy metals it gave 0.6 to 1.3 times the measured resistivities, and typically 0.85 times."}, "notes": ["The mesh of phonons stands for a supercell 13 Å wide. The electrons' smearing of 0.4 eV, with which the phonons were calculated, can hide a weak charge-density wave. For the sums over the Fermi surface, the phonons and their coupling were interpolated onto a much denser mesh.", "The wire is a square one along an edge of the cubic cell, whose walls scatter every electron diffusely. Wires in other directions may differ: in our two tests on cubic metals, they gave up to 7% more in NiAl, and about twice as much in ReO₃.", "In our tests on 19 superconductors, which were without spin–orbit coupling, λ in PBEsol missed the value inferred from experiment by a factor of 1.4 on average.", "It's in PBEsol since we don't run r²SCAN's linear response with spin–orbit coupling."], "caution": "Some of these results are doubtful; see the notes after them.", "values": {"resistivity_300K_microohm_cm": 8.4, "resistivity_rise_300K_percent_per_K": 0.35, "resistivity_77K_microohm_cm": 1.6, "resistivity_of_8nm_wire_along_best_of_three_axes_300K_microohm_cm": 21, "current_weighted_mean_free_path_300K_nm": 13, "drude_lifetime_300K_fs": 14, "electronic_thermal_conductivity_by_wiedemann_franz_300K_W_per_m_K": 87, "plasma_energy_eV": 6.4, "root_mean_square_fermi_speed_1e6_m_per_s": 0.68, "states_of_both_spins_at_fermi_level_per_eV_per_atom": 0.48, "electron_phonon_coupling_lambda": 0.31, "transport_electron_phonon_coupling": 0.35, "phonon_energy_below_which_half_of_the_transport_coupling_lies_meV": 13, "phonon_energy_below_which_half_of_the_resistivity_at_77K_lies_meV": 12}, "structure": {"cell": {"a": 6.11}, "sites": [["Mg", "4a", 0, 0, 0], ["Ni", "8c", 0.25, 0.25, 0.25], ["Sn", "4b", 0.5, 0.5, 0.5]], "relaxed_in": "r²SCAN", "starting_structure": "a measured one from the Crystallography Open Database"}, "ground_state": {"method": "r²SCAN", "program": "dft", "energy_above_hull_meV_per_atom": 14, "magnetic_order": "none"}, "notes_on_the_results": {"notes": ["The values aren't for the structure given, but for the one to which it relaxes again in PBEsol without spin–orbit coupling, where its volume is 0.9% smaller.", "In μΩ cm, the resistivity is 1207 times the transport coupling, λ_tr, over the square of the plasma energy in eV, times 0.97 for how fully 300 K excites the phonons, and times 0.84 for the rest: the current favours the states that scatter least, and the bands change within kT of the Fermi level. The rise with temperature and the value at 77 K are by Ziman's formula, which at 77 K lay 10 to 80% above the full Boltzmann equation in our tests.", "The mean free path isn't scaled to the converged plasma energy, and its convergence with the mesh for the Fermi surface wasn't checked. With an eighth of the points on the mesh for the Fermi surface, the resistivity comes out within 1%, and the wire's differs by under 1%. The full mesh's density of states is within 3% of the converged one. The phonons' own mesh wasn't refined. The phonons were calculated directly at none of the wavevectors that would double the primitive cell, so an instability there could be missed."]}, "run_times": {"this_property": ["PBEsol single point (4 atoms, 6×6×6 k-mesh): 4 s on 4 vCPUs (AMD EPYC).", "PBEsol relaxation, 2 runs (4 atoms): 6 s (9×9×9 k-mesh, 5 steps) and 13 s (16×16×16 k-mesh, 4 steps) on 4 vCPUs (AMD EPYC).", "PBEsol+SOC DFPT electron–phonon coupling with its ground state, Boltzmann resistivity and Eliashberg equations (4 atoms, 9×9×9 k-mesh, 3×3×3 q-mesh, 22×22×22 fine k- and q-mesh): 6.8 min on 60 vCPUs (AMD EPYC).", "Together these used 6.8 vCPU-hours."]}}